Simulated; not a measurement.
{"material": "amorphous Al₀.₈Sn₀.₂O₁.₆ on 4H-SiC", "family": "amorphous insulators on GaN and silicon carbide", "design": {"channel": "4H-SiC", "host": "Al", "guest": "Sn", "share": 0.2, "nitrogen": 0}, "what": "one cell of amorphous Al₀.₈Sn₀.₂O₁.₆", "formula": "Al36Sn9O72", "method": "Quenched from the melt with the learned potential PET-MAD, which also gave the vibrations, and relaxed with its cell in r²SCAN (our DFT code). The gap with vibrations is from one snapshot, so its difference from the gap at rest is noisy. A gap is at Γ. It passes over one filled level for every 20 anions, and up to as many empty ones that are spread over fewer than ten atoms. Our DFT code is version 0.2.0, and VASP is version 6.6.1, in our patched build r10. PET-MAD gives forces in two ways, as the gradient of its energy and by a quicker direct prediction, which needn't agree with it. This cell was quenched with the gradient, and the glasses in the method's own check against measurements with the direct forces. The optical permittivity is from r²SCAN in VASP.", "check_against_measurements": {"summary": "Barriers for holes were compared with 18 photoemission values from three groups, mostly of simple oxides on GaN. A change of insulator within one group's values was 0.63 eV off, against 1.03 eV for predicting no change, but among the metal oxides alone it was hardly better than predicting no change. Barriers for electrons failed the same check (1.6 eV off, no better than no change), and oxynitrides, the interface's own dipole and the other properties are unchecked.", "properties": {"barrier for holes": {"bar": "missed, with an error in a change of 0.63 eV, where 0.5 was allowed and predicting no change gives 1.03", "least_change_taken_as_resolved": "0.65 eV"}}, "failed": {"barrier for electrons": "an error in a change of 1.63 eV, against a bar of 0.50 and 1.60 for predicting no change"}}, "known_limit": "Against 12 measured cases on GaN and SiC, ten of this method's conduction edges were within about 0.8 eV, as often high as low. MgO's was about 3 eV too low, and that of an oxide of Al and Ti 1.5 eV too high. So a change in the barrier for electrons between insulators was no better than predicting none.", "caveats": ["By our own rule, a cell is partly crystallised if its cations' strongest Bragg peak is over half a perfect crystal's. Glassy ones have 0.15 to 0.4 of it, and some lie between.", "The hybrid's gaps of these glasses can miss those of real films by about 2 eV either way. Silica's is 9.9 eV against a measured 8.9 (Afanas'ev and Stesmans, 2000), and MgO's barriers on GaN are 2.3 eV for holes and 0.1 for electrons, against a measured 1.2 and 2.8 (Supardan and colleagues, 2019)."], "quench_ps": 14.1, "partly_crystallised": false, "density_g_cm3": 4.01, "optical_permittivity_zz": 3.025, "gap_ev": {"r2scan": 2.991, "hse06": 4.096, "dielectric_dependent_pbe0": 5.654, "dielectric_dependent_pbe0_with_vibrations": 5.364}, "cations": {"Al": {"anions_around": 4.556, "median_bond_angstrom": 1.816}, "Sn": {"anions_around": 5.667, "median_bond_angstrom": 2.055}}, "largest_force_left_ev_angstrom": 0.062, "structure_from_learned_potential": {"lattice_angstrom": [[11.033, 0.0, 0.0], [0.0, 11.033, 0.0], [0.0, 0.0, 11.033]], "sites_fractional": [["O", 0.1082, 0.9564, 0.5649], ["O", 0.9943, 0.3525, 0.5723], ["O", 0.7664, 0.6044, 0.1059], ["O", 0.3361, 0.8706, 0.9414], ["Al", 0.1414, 0.1279, 0.2694], ["Al", 0.7199, 0.5117, 0.9828], ["Al", 0.8375, 0.3186, 0.5515], ["Al", 0.8117, 0.8843, 0.4313], ["O", 0.2012, 0.4939, 0.2477], ["O", 0.0206, 0.5913, 0.1593], ["O", 0.8837, 0.6042, 0.6322], ["Al", 0.0578, 0.0982, 0.9863], ["Sn", 0.5101, 0.8808, 0.8793], ["O", 0.0013, 0.4509, 0.8107], ["Al", 0.2145, 0.768, 0.8812], ["Al", 0.5778, 0.3659, 0.1256], ["Al", 0.4418, 0.5815, 0.9621], ["O", 0.9198, 0.3216, 0.1602], ["O", 0.6705, 0.6926, 0.6916], ["Al", 0.4958, 0.6503, 0.438], ["O", 0.5616, 0.6988, 0.2106], ["Al", 0.8288, 0.2304, 0.0209], ["O", 0.1856, 0.3119, 0.7622], ["Al", 0.1165, 0.6218, 0.2909], ["O", 0.3673, 0.4834, 0.856], ["O", 0.4174, 0.1728, 0.4901], ["Al", 0.7752, 0.82, 0.7157], ["Sn", 0.2549, 0.931, 0.1015], ["O", 0.1856, 0.3992, 0.0005], ["O", 0.0835, 0.1202, 0.7311], ["O", 0.6537, 0.4331, 0.25], ["O", 0.1594, 0.8819, 0.774], ["O", 0.8354, 0.0158, 0.3402], ["Al", 0.5132, 0.6639, 0.7277], ["O", 0.3379, 0.635, 0.0629], ["O", 0.1896, 0.5182, 0.6418], ["O", 0.3441, 0.0759, 0.7206], ["O", 0.2096, 0.1406, 0.9445], ["O", 0.7398, 0.1426, 0.9137], ["Al", 0.5783, 0.8553, 0.2724], ["Al", 0.5555, 0.8983, 0.559], ["Al", 0.887, 0.6792, 0.176], ["O", 0.518, 0.0167, 0.3004], ["Sn", 0.0761, 0.4097, 0.1432], ["O", 0.5277, 0.6994, 0.8911], ["O", 0.8903, 0.8295, 0.107], ["O", 0.7239, 0.4277, 0.5704], ["O", 0.4129, 0.367, 0.1772], ["Al", 0.9706, 0.8395, 0.9643], ["O", 0.5823, 0.2037, 0.1043], ["Al", 0.7218, 0.5398, 0.6933], ["Al", 0.4017, 0.6903, 0.1933], ["Sn", 0.1868, 0.4824, 0.8323], ["O", 0.2442, 0.0362, 0.3382], ["O", 0.3809, 0.6038, 0.3308], ["O", 0.0996, 0.6427, 0.857], ["O", 0.7281, 0.3552, 0.0163], ["O", 0.793, 0.541, 0.8438], ["Al", 0.3903, 0.0475, 0.3915], ["Al", 0.381, 0.3234, 0.5119], ["O", 0.1274, 0.8175, 0.0141], ["Al", 0.1035, 0.8353, 0.4572], ["O", 0.6352, 0.5806, 0.4158], ["Al", 0.4766, 0.3742, 0.7939], ["O", 0.4745, 0.8397, 0.6978], ["O", 0.9431, 0.7962, 0.4718], ["O", 0.9712, 0.2283, 0.9397], ["O", 0.8713, 0.9638, 0.6914], ["Al", 0.5802, 0.1817, 0.9349], ["O", 0.0299, 0.1849, 0.3625], ["O", 0.4363, 0.6218, 0.5841], ["O", 0.5342, 0.8033, 0.4243], ["Al", 0.6433, 0.4176, 0.4151], ["Al", 0.7918, 0.9452, 0.1843], ["O", 0.5709, 0.4982, 0.7522], ["O", 0.8379, 0.2222, 0.6806], ["Al", 0.9412, 0.6059, 0.795], ["O", 0.5957, 0.0521, 0.6157], ["O", 0.182, 0.2607, 0.1879], ["O", 0.515, 0.0375, 0.9609], ["O", 0.9866, 0.9843, 0.9028], ["O", 0.7421, 0.8263, 0.298], ["Al", 0.6846, 0.5971, 0.2575], ["Al", 0.9122, 0.6358, 0.4734], ["Sn", 0.8715, 0.1896, 0.2911], ["Al", 0.2294, 0.1618, 0.7881], ["Al", 0.119, 0.4408, 0.5199], ["Al", 0.3463, 0.4441, 0.3088], ["O", 0.7703, 0.2836, 0.4095], ["O", 0.36, 0.089, 0.1264], ["O", 0.4072, 0.3118, 0.6648], ["Sn", 0.7321, 0.0808, 0.7425], ["Al", 0.2839, 0.6429, 0.6272], ["O", 0.8984, 0.7632, 0.8322], ["O", 0.8437, 0.62, 0.3245], ["Al", 0.524, 0.0559, 0.1375], ["O", 0.4406, 0.2765, 0.9277], ["O", 0.3144, 0.692, 0.7744], ["O", 0.6807, 0.9127, 0.8139], ["O", 0.1012, 0.0392, 0.1337], ["O", 0.052, 0.5599, 0.4317], ["Al", 0.0286, 0.9702, 0.7238], ["Sn", 0.2788, 0.9147, 0.6393], ["O", 0.561, 0.4943, 0.0203], ["O", 0.4005, 0.949, 0.5157], ["O", 0.251, 0.3828, 0.4444], ["Sn", 0.3133, 0.2581, 0.0593], ["O", 0.6375, 0.9371, 0.1341], ["O", 0.2226, 0.7597, 0.5431], ["Al", 0.4731, 0.1545, 0.6496], ["Sn", 0.9982, 0.2799, 0.7573], ["O", 0.5787, 0.2155, 0.77], ["O", 0.1267, 0.775, 0.3118], ["O", 0.4809, 0.3979, 0.417], ["O", 0.7193, 0.8664, 0.5579], ["O", 0.8374, 0.1044, 0.1307], ["O", 0.3741, 0.8455, 0.2024]]}, "structure_after_r2scan": {"lattice_angstrom": [[10.911, -0.058, -0.208], [-0.058, 11.361, -0.147], [-0.208, -0.147, 10.669]], "sites_fractional": [["O", 0.1182, 0.9524, 0.5655], ["O", 0.9851, 0.3534, 0.5709], ["O", 0.7567, 0.6042, 0.0993], ["O", 0.3528, 0.8747, 0.9614], ["Al", 0.1441, 0.1303, 0.2672], ["Al", 0.7112, 0.5072, 0.9741], ["Al", 0.8269, 0.3148, 0.5514], ["Al", 0.8105, 0.88, 0.4336], ["O", 0.1946, 0.4928, 0.2432], ["O", 0.0086, 0.5802, 0.1506], ["O", 0.8811, 0.6004, 0.6317], ["Al", 0.0647, 0.101, 0.975], ["Sn", 0.5347, 0.8848, 0.9136], ["O", 0.9985, 0.4493, 0.8183], ["Al", 0.2318, 0.7631, 0.9], ["Al", 0.5725, 0.3669, 0.1211], ["Al", 0.4431, 0.5876, 0.953], ["O", 0.9152, 0.3094, 0.1662], ["O", 0.6711, 0.6939, 0.6902], ["Al", 0.4927, 0.6558, 0.4391], ["O", 0.5531, 0.6939, 0.2043], ["Al", 0.8269, 0.2307, 0.028], ["O", 0.1787, 0.3147, 0.7529], ["Al", 0.1075, 0.6145, 0.2879], ["O", 0.3656, 0.4803, 0.853], ["O", 0.4238, 0.1755, 0.4807], ["Al", 0.7811, 0.8152, 0.7195], ["Sn", 0.2609, 0.9394, 0.1194], ["O", 0.1851, 0.3945, 0.0001], ["O", 0.0799, 0.1196, 0.7324], ["O", 0.6532, 0.437, 0.2509], ["O", 0.1729, 0.8783, 0.7831], ["O", 0.8536, 0.0024, 0.3437], ["Al", 0.5134, 0.6782, 0.7327], ["O", 0.3276, 0.6452, 0.0437], ["O", 0.1863, 0.5213, 0.6415], ["O", 0.3445, 0.0828, 0.714], ["O", 0.2145, 0.1496, 0.9362], ["O", 0.7428, 0.1428, 0.9098], ["Al", 0.5594, 0.8513, 0.2656], ["Al", 0.5539, 0.9005, 0.5632], ["Al", 0.883, 0.6772, 0.1672], ["O", 0.5279, 0.0144, 0.2941], ["Sn", 0.069, 0.4, 0.1378], ["O", 0.541, 0.7054, 0.9023], ["O", 0.8884, 0.8263, 0.105], ["O", 0.7173, 0.4255, 0.5676], ["O", 0.4114, 0.3694, 0.1799], ["Al", 0.9797, 0.8417, 0.967], ["O", 0.5938, 0.2083, 0.1118], ["Al", 0.7176, 0.5437, 0.6909], ["Al", 0.391, 0.6874, 0.1892], ["Sn", 0.1851, 0.4815, 0.8346], ["O", 0.2514, 0.0279, 0.3166], ["O", 0.3748, 0.6032, 0.3274], ["O", 0.1073, 0.6415, 0.8596], ["O", 0.7214, 0.3527, 0.0037], ["O", 0.7955, 0.5424, 0.8438], ["Al", 0.3991, 0.0465, 0.3857], ["Al", 0.374, 0.3185, 0.5076], ["O", 0.136, 0.8206, 0.0262], ["Al", 0.102, 0.8272, 0.4624], ["O", 0.631, 0.5856, 0.4178], ["Al", 0.4786, 0.3771, 0.7927], ["O", 0.4769, 0.8469, 0.7067], ["O", 0.941, 0.7913, 0.4813], ["O", 0.9714, 0.2266, 0.9438], ["O", 0.8814, 0.9559, 0.6868], ["Al", 0.587, 0.1955, 0.9288], ["O", 0.0391, 0.1809, 0.3702], ["O", 0.4348, 0.6273, 0.5859], ["O", 0.5276, 0.8034, 0.4253], ["Al", 0.6317, 0.4281, 0.4157], ["Al", 0.7868, 0.9385, 0.1797], ["O", 0.5694, 0.5047, 0.7567], ["O", 0.8349, 0.2161, 0.678], ["Al", 0.9441, 0.6041, 0.7989], ["O", 0.597, 0.0532, 0.6259], ["O", 0.1823, 0.2608, 0.1899], ["O", 0.5172, 0.0556, 0.9457], ["O", 0.9939, 0.9799, 0.9002], ["O", 0.726, 0.837, 0.2927], ["Al", 0.6781, 0.598, 0.2524], ["Al", 0.91, 0.6354, 0.474], ["Sn", 0.8739, 0.1735, 0.3007], ["Al", 0.2316, 0.1714, 0.7747], ["Al", 0.1114, 0.4376, 0.5186], ["Al", 0.3405, 0.4464, 0.3097], ["O", 0.7651, 0.2668, 0.4064], ["O", 0.3678, 0.0958, 0.1258], ["O", 0.3931, 0.3078, 0.6658], ["Sn", 0.7472, 0.0668, 0.7424], ["Al", 0.283, 0.6422, 0.633], ["O", 0.905, 0.7597, 0.8336], ["O", 0.8364, 0.6336, 0.3209], ["Al", 0.5305, 0.0654, 0.129], ["O", 0.4482, 0.2878, 0.9373], ["O", 0.3289, 0.6901, 0.7852], ["O", 0.6962, 0.9092, 0.8244], ["O", 0.1022, 0.0457, 0.1262], ["O", 0.044, 0.5542, 0.4288], ["Al", 0.0415, 0.9669, 0.7239], ["Sn", 0.2926, 0.9118, 0.6491], ["O", 0.5546, 0.4961, 0.0217], ["O", 0.402, 0.955, 0.514], ["O", 0.2417, 0.3791, 0.4408], ["Sn", 0.3142, 0.2588, 0.0588], ["O", 0.6206, 0.9247, 0.1059], ["O", 0.2249, 0.7579, 0.5492], ["Al", 0.4766, 0.16, 0.6513], ["Sn", 0.9957, 0.2799, 0.7584], ["O", 0.5787, 0.24, 0.766], ["O", 0.1174, 0.7639, 0.3122], ["O", 0.4715, 0.4035, 0.422], ["O", 0.7161, 0.8688, 0.5612], ["O", 0.8247, 0.0966, 0.1334], ["O", 0.3792, 0.8395, 0.2158]]}, "run_times": ["r²SCAN and HSE06 on the channel's crystal in our DFT code (8 atoms): 8 s on 16 vCPUs (Intel Xeon).", "melt and quench of the insulator on the channel with PET-MAD, 10 runs (297 atoms): 1,209 to 7,583 s each on 16 vCPUs (AMD EPYC).", "r²SCAN relaxation of the stack in our DFT code, 10 runs (393 atoms): 218 to 491 s each on 16 vCPUs (AMD EPYC, Intel Xeon).", "melt, quench and vibrations of the glass with PET-MAD, on its energy's gradient, 6 runs (117 atoms): 5,423 to 5,804 s each on 4 vCPUs (AMD EPYC).", "r²SCAN relaxation of the glass in our DFT code, 6 runs (117 atoms): 84 to 351 s each on 16 vCPUs (AMD EPYC, Intel Xeon).", "levels of the glass in our DFT code, once with HSE06 and twice with dielectric-dependent PBE0, 6 runs (117 atoms): 170 to 510 s each on 16 vCPUs (AMD EPYC, Intel Xeon)."]}